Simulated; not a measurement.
{"formula": "MgHF3", "space_group": "P2_1/m", "property": "band gap", "method": {"name": "HSE06, without phonons or spin–orbit coupling, but for the values that name the coupling", "program": "dft"}, "structure": {"cell": {"a": 4.725, "b": 3.061, "c": 7.002, "beta": 83.26}, "sites": [["Mg", "2e", 0.0638, 0.25, 0.1793], ["H", "2e", 0.2699, 0.25, 0.4993], ["F", "2e", 0.1195, 0.25, 0.6712], ["F", "2e", 0.3583, 0.25, 0.3603], ["F", "2e", 0.785, 0.25, 0.9827]], "relaxed_in": "r²SCAN+rVV10", "starting_structure": "a calculated one from the Alexandria database"}, "values": {"band_gap_eV": 9.57, "gap_type": "direct", "valence_top_at": "Γ", "conduction_bottom_at": "Γ", "least_direct_gap_eV": 9.57, "band_gap_with_spin_orbit_eV": 9.57}, "ground_state": {"method": "r²SCAN+rVV10", "program": "dft", "energy_above_hull_meV_per_atom": 54, "band_gap_eV": 8.08, "magnetic_order": "none"}, "notes_on_the_results": {"notes": ["Spin–orbit coupling doesn't change the gap in r²SCAN on this structure, and so is taken not to change HSE06's."], "on_the_method": {"known_error": "In our tests on 19 halides to which it gave over 6 eV, HSE06 was 2 eV narrower than the measured gap on average."}}, "run_times": {"this_property": ["HSE06 single point with band energies (10 atoms, 72 k-points, bands at 4 k-points): 8 s on 16 vCPUs (Intel Xeon).", "r²SCAN single point, 2 runs (10 atoms): 4 s (96 k-points) and 13 s (384 k-points) on 4 vCPUs (Intel Xeon).", "r²SCAN single point with band energies, 2 runs (10 atoms, 96 k-points): 5 s (bands at 26 k-points) and 7 s (bands at 180 k-points) on 4 vCPUs (Intel Xeon).", "r²SCAN+SOC single point with band energies (10 atoms, 96 k-points, with a search for the band edges over many further k-points): 4 s on 16 vCPUs (Intel Xeon).", "Together these used 5.1 vCPU-minutes.", "Of these, the runs added for a study of the band edges with spin–orbit coupling (methods run: r²SCAN, r²SCAN+SOC) used 3.0 vCPU-minutes.", "A calculation may also rest on runs that weren't added for it."]}}